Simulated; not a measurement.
{"formula": "BeSO4", "space_group": "I-4", "property": "relaxed structure and ground state", "method": {"name": "BLYP", "program": "dft", "in_general": "The crystal is relaxed with density functional theory in a plane-wave PAW code, using BLYP, a GGA functional, with spin. DFT starts from a learned potential's guess (PET-MAD or PET-OMat) where that lies near the starting structure, and from the starting structure too where the guess goes far. A few collinear magnetic orders are tried wherever a moment survives, and the relaxation keeps the starting symmetry unless such an order lowers it. All this is at 0 K, for perfectly ordered crystals, without zero-point energy, spin–orbit coupling, a Hubbard U or long-range dispersion forces."}, "values": {"volume_Å3_per_atom": 12.77, "density_g_per_cm3": 2.28, "formation_energy_eV_per_atom": -1.808, "band_gap_eV": 6.75, "least_direct_gap_eV": 6.82, "magnetic_order": "none"}, "structure": {"cell": {"a": 4.675, "c": 7.012}, "sites": [["Be", "2a", 0, 0, 0], ["S", "2c", 0, 0.5, 0.25], ["O", "8g", 0.12, 0.2655, 0.13]], "relaxed_in": "BLYP", "starting_structure": "a measured one from the Crystallography Open Database", "before_relaxation": {"space_group": "I-4", "cell": {"a": 4.49, "c": 6.9}, "sites": [["Be", "2a", 0, 0, 0], ["S", "2c", 0, 0.5, 0.25], ["O", "8g", 0.128, 0.266, 0.12]]}}, "measured": ["Measured at an unlisted temperature: a = 4.490 Å and c = 6.900 Å (Tschermaks Mineralogische und Petrographische Mitteilungen 5, 227, 1955; COD 1528540). The relaxed volume is 10.2% larger. In the measured cell, the relaxed fractional coordinates put every atom within 0.08 Å of its measured place."], "notes_on_the_results": {"notes": ["Relaxed BeSO₄: space group I-4, 6 atoms in the primitive cell, 12.77 Å³ per atom, 2.28 g/cm³", "Neighbours: Be has 4 O at 1.64 Å [BeO₄ tetrahedron]. S has 4 O at 1.49 Å. O has 1 S at 1.49 Å and 1 Be at 1.64 Å.", "Formation energy: −1.808 eV per atom, from hcp Be (space group P6_3/mmc), orthorhombic S₈ (space group Fddd) and O₂ molecules.", "Magnetism: no moments survive from a start with parallel spins.", "Band gap (BLYP): 6.75 eV, indirect, from a point near k = (0.41, 0.26, 0) to Γ. The least direct gap is 6.82 eV, at Γ. Here k is in the reciprocal axes of the conventional cell."]}, "run_times": {"this_calculation": ["BLYP single point, 2 runs (6 atoms): 3 s (5×5×5 k-mesh, spin-polarised) and 4 s (8×8×8 k-mesh) on 4 vCPUs (AMD EPYC).", "BLYP relaxation (6 atoms, 5×5×5 k-mesh, 7 steps): 4 s on 4 vCPUs (AMD EPYC).", "BLYP single point with band energies, 2 runs (6 atoms, 5×5×5 k-mesh): 4 s (bands at 13 k-points) and 5 s (bands at 129 k-points) on 4 vCPUs (AMD EPYC).", "Together these used 80 vCPU-seconds."]}}